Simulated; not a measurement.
{"formula": "Al3H7S", "space_group": "P3m1", "property": "band gap", "method": {"name": "HSE06, without phonons or spin–orbit coupling, but for the values that name the coupling", "program": "dft", "known_error": "In our tests on crystals other than halides to which it gave 4 to 6 eV, HSE06 missed 14 measured band gaps by 0.4 eV on average, nearly always too narrow, and 28 edges of absorption by as much, either way."}, "notes": ["HSE06's band edges were sought on its k-mesh, at points where the ground state's bands lie at or near their edges, and where its own levels pointed to a narrower gap. So a place that symmetry doesn't fix is usually taken from those bands, and is only rough.", "Coordinates of k are in the reciprocal axes of the conventional cell."], "values": {"band_gap_eV": 4.75, "gap_type": "indirect, but nearly direct", "valence_top_at": "K", "conduction_bottom_at": "near k = (0.33, 0.33, 0.28)", "least_direct_gap_eV": 4.77, "least_direct_gap_at": "near k = (0.33, 0.33, 0.14)", "band_gap_with_spin_orbit_eV": 4.73}, "structure": {"cell": {"a": 5.569, "c": 5.407}, "sites": [["Al", "3d", 0.1674, 0.8326, 0], ["H", "1a", 0, 0, 0.2037], ["H", "3d", 0.4762, 0.5238, 0.1684], ["H", "3d", 0.8533, 0.1467, 0.8665], ["S", "1b", "1/3", "2/3", 0.6946]], "relaxed_in": "r²SCAN+rVV10", "starting_structure": "a calculated one from the Alexandria database"}, "ground_state": {"method": "r²SCAN+rVV10", "program": "dft", "energy_above_hull_meV_per_atom": 73, "band_gap_eV": 4.19, "magnetic_order": "none"}, "notes_on_the_results": {"notes": ["The gap with spin–orbit coupling is HSE06's, less the 0.02 eV that the coupling takes from the gap in r²SCAN on this structure."]}, "run_times": {"this_property": ["HSE06 single point with band energies (11 atoms, 48 k-points, bands at 3 k-points): 9 s on 16 vCPUs (Intel Xeon).", "r²SCAN single point, 2 runs (11 atoms): 5 s (80 k-points) and 5 s (336 k-points) on 4 vCPUs.", "r²SCAN single point with band energies, 2 runs (11 atoms, 80 k-points): 8 s (bands at 25 k-points) and 16 s (bands at 76 k-points) on 4 vCPUs (Intel Xeon).", "r²SCAN+SOC single point with band energies (11 atoms, 80 k-points, with a search for the band edges over many further k-points): 8 s on 16 vCPUs (Intel Xeon).", "Together these used 6.8 vCPU-minutes.", "Of these, the runs added for a study of the band edges with spin–orbit coupling (methods run: r²SCAN, r²SCAN+SOC) used 4.4 vCPU-minutes.", "A calculation may also rest on runs that weren't added for it."]}}